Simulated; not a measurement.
{"material": "amorphous SiO₂/largely crystalline HfO₂ with an oxide layer of 50% Sc and 50% V", "family": "dipole layers between amorphous silica and largely crystalline hafnia", "design": {"dopant": "Sc", "codopant": "V", "share": 50}, "added_cations_1e14_per_cm2": {"Sc": 3.63, "V": 3.63}, "method": "Learned potentials made this structure. NEP89 quenched the two films, and PET-MAD relaxed them, and then, with every mass set to 25 u, melted the middle of the stack at 5000 K, held it at 3200 K for 4.5 ps, cooled it to 1400 K in 9 ps and then to 100 K, and relaxed it. r²SCAN at 500 eV (PAW, Γ point, dipole correction) then relaxed it for up to 12 steps, towards 0.12 eV/Å. Atoms tagged 0 stayed where the potentials put them, and those tagged 2 moved as one body. The undoped stacks' and crystalline oxides' values were calculated beforehand in the DFT code, with the same PAW files. A threshold shift is the vacuum step of a blank, which is the same stack with a layer of HfO₂, less this stack's.", "check_against_measurements": "This method missed its check: for six elements, differences between mean shifts were 0.32 V off, where 0.25 was allowed and predicting no change gives 0.44. That supports a large change's direction, and not its size. The other quantities are unchecked. Measured with Sc alone, in other stacks: −0.05 V for a whole film of its oxide, with fixed charge taken out (Adachi et al., ECS Transactions 11(4), 157, 2007). No measured shift was compared for V.", "limits": "There is no silicon channel, gate metal or fixed charge, and the layer was put at the interface by hand. The potentials have no explicit long-range electrostatics. PET-MAD's energies favour large dipoles more than r²SCAN's do, so it probably exaggerates differences between layers. The slab's free faces can set its gap. The melt's height is fixed by an assumed volume for each oxide, which the added thickness mostly repeats.", "note": "This is one small glass. Its step scatters from glass to glass by 0.6 to 1.2 V, depending on the layer, so only the mean of many is a prediction. A state's shares are as the DFT code divides it among the atoms, and another division would give other shares.", "zero_of_the_shifts": "The blank only adds HfO₂ to HfO₂, which should shift nothing, yet its vacuum step lies 0.26 ± 0.05 V from that of the stack with no layer, for an unknown cause. So the zero of these shifts is unsure by about that much, and those from the blank were mostly more negative than the measured ones. This layer's mean shift is negative from the blank and positive from the stack with no layer, so the calculation doesn't show which way it moves a threshold.", "threshold_shift_of_all_cells_V": {"mean": -0.174, "standard_error": 0.071, "cells": 126, "mean_from_the_stack_with_no_layer": 0.092}, "r2SCAN": {"vacuum_step_hafnia_less_silica_eV": -0.935, "slab_gap_eV": 1.578, "highest_filled_state_shares": {"Si": 0.0, "O": 0.96, "Hf": 0.04, "Sc": 0.0, "V": 0.0}, "lowest_empty_state_shares": {"Si": 0.0, "O": 0.25, "Hf": 0.01, "Sc": 0.01, "V": 0.72}, "threshold_shift_V": -0.593, "largest_force_left_eV_per_angstrom": 0.076, "dopants": {"Sc": {"effective_coordination_number": 5.27, "oxygen_bond_angstrom": 2.112, "share_of_its_oxygens_on_Si": 0.25, "share_of_its_oxygens_on_Hf": 0.85}, "V": {"effective_coordination_number": 4.12, "oxygen_bond_angstrom": 1.76, "share_of_its_oxygens_on_Si": 0.24, "share_of_its_oxygens_on_Hf": 0.65}}, "Si_O_Si_bridges": 42, "oxygens_on_one_Si": 12, "O_O_bonds": 0}, "structure_from_the_learned_potentials": {"cell_angstrom": [10.5, 10.5, 29.0], "elements": "Si O O O O O O O O O Si O Si O O Si Si Si O O O O Si O O O O O Si O O Si O O O Si Si O O O O O O O O Si O Si O O Si Si Si O Si Si Si Si O O Si O O Si O O O Si O O Si O O O Hf Hf Hf O O Hf Hf O O O O Hf O O O Hf O O Hf O O O Hf O O Hf Hf Hf O Hf O O O O Hf O Hf O O O Hf Hf O O O O Hf O Hf O Hf O O O O Hf O O O O O O O Hf O O O O Hf Hf Sc Sc O Sc O O O O V O O O O Sc V V O O O O O O O V", "tags": "101111111000101100001001001001001111110001001000101111111000110011000111211211111111222211121212121221211221222221112122212122121222112111211222111111111111111111111111", "positions_angstrom": [[9.261, 2.575, 10.668], [1.604, 3.578, 8.51], [8.981, 1.753, 9.323], [0.16, 3.31, 10.599], [8.148, 3.738, 10.854], [8.108, 9.802, 9.842], [10.469, 9.715, 12.809], [5.854, 4.903, 10.299], [5.58, 9.414, 10.486], [5.848, 6.997, 8.872], [1.526, 3.075, 6.976], [8.261, 9.441, 5.245], [0.376, 0.344, 11.726], [1.726, 1.472, 6.911], [2.828, 9.521, 13.952], [2.864, 7.916, 13.636], [8.939, 3.014, 5.892], [4.393, 4.19, 6.918], [9.164, 0.213, 7.368], [5.529, 4.785, 5.86], [4.029, 1.069, 10.275], [5.599, 0.946, 6.074], [9.341, 0.075, 5.751], [4.334, 7.417, 14.021], [7.541, 5.536, 7.43], [2.897, 3.779, 6.313], [8.681, 4.2, 16.54], [0.413, 10.182, 5.489], [8.28, 0.438, 8.689], [2.254, 7.475, 12.218], [4.138, 5.215, 8.151], [7.196, 8.347, 5.878], [1.476, 5.408, 10.616], [7.568, 9.262, 12.418], [0.528, 10.247, 10.186], [3.049, 10.022, 15.504], [1.488, 9.223, 9.357], [7.308, 5.76, 12.322], [1.435, 9.415, 7.729], [3.192, 10.084, 5.841], [8.231, 4.339, 5.188], [4.582, 4.122, 17.375], [5.116, 2.912, 7.614], [6.744, 0.899, 8.404], [8.088, 6.31, 9.779], [7.1, 5.345, 5.87], [7.702, 2.66, 6.915], [7.386, 6.855, 8.374], [2.992, 9.309, 9.956], [7.171, 6.848, 5.19], [1.528, 3.904, 10.087], [4.861, 5.875, 9.444], [3.188, 1.818, 11.446], [9.61, 1.427, 11.811], [4.354, 10.105, 9.678], [7.394, 5.186, 10.816], [7.02, 9.916, 11.067], [1.708, 10.411, 6.472], [7.702, 8.119, 7.407], [9.097, 1.572, 5.1], [7.99, 5.812, 13.814], [8.767, 7.224, 13.895], [4.488, 10.1, 8.07], [6.295, 1.896, 7.212], [1.183, 7.69, 9.754], [1.838, 1.067, 11.985], [5.653, 8.899, 5.895], [4.717, 10.113, 6.461], [10.487, 3.394, 6.402], [2.798, 3.244, 10.825], [2.184, 6.833, 10.723], [3.728, 6.603, 10.305], [4.639, 5.944, 23.9], [6.919, 4.353, 18.511], [5.567, 7.688, 19.372], [6.077, 9.447, 22.373], [0.094, 0.715, 19.493], [8.858, 1.937, 19.629], [1.779, 9.387, 16.344], [7.249, 0.632, 19.79], [3.132, 2.323, 17.502], [2.689, 1.11, 15.683], [4.818, 1.333, 17.44], [9.952, 8.572, 15.833], [2.197, 5.946, 23.849], [0.827, 2.446, 22.368], [9.889, 9.445, 23.9], [4.963, 0.696, 22.082], [5.81, 5.964, 20.295], [8.642, 9.082, 17.423], [3.337, 5.554, 19.24], [10.212, 7.696, 22.085], [8.658, 2.71, 14.91], [4.964, 7.695, 22.087], [6.121, 9.459, 20.266], [10.213, 4.196, 22.084], [1.949, 7.732, 19.561], [2.197, 2.446, 23.841], [7.532, 7.789, 18.605], [8.743, 4.194, 23.477], [6.08, 2.445, 22.378], [9.081, 7.642, 20.031], [9.889, 5.945, 23.9], [1.714, 4.202, 19.621], [8.849, 9.797, 19.846], [4.963, 4.194, 22.086], [2.238, 0.693, 21.886], [0.967, 6.067, 20.272], [0.828, 5.946, 22.374], [2.197, 9.449, 23.847], [3.491, 4.193, 23.474], [7.448, 2.448, 23.856], [7.491, 4.191, 21.893], [4.55, 9.54, 15.963], [8.233, 3.91, 19.884], [8.878, 9.205, 13.928], [7.49, 0.701, 21.893], [0.829, 2.47, 20.311], [7.49, 7.695, 21.892], [4.638, 9.445, 23.897], [3.491, 0.694, 23.472], [2.128, 7.075, 17.522], [6.077, 5.944, 22.376], [6.814, 5.857, 15.048], [3.492, 7.694, 23.475], [7.448, 9.449, 23.847], [1.688, 7.354, 14.734], [2.241, 4.197, 21.888], [3.743, 8.385, 19.36], [8.742, 7.695, 23.476], [9.891, 2.444, 23.897], [10.212, 0.695, 22.082], [10.2, 7.878, 18.378], [0.951, 9.402, 20.217], [4.638, 2.443, 23.9], [6.34, 2.519, 20.251], [10.138, 4.179, 18.656], [6.091, 0.494, 16.235], [7.448, 5.946, 23.849], [0.163, 5.911, 16.333], [8.753, 5.778, 20.246], [2.24, 7.695, 21.891], [0.828, 9.446, 22.372], [8.743, 0.695, 23.476], [0.562, 0.73, 16.208], [4.996, 4.163, 19.52], [6.953, 2.42, 15.993], [5.662, 7.645, 15.432], [7.284, 9.043, 15.706], [1.504, 1.265, 18.055], [0.08, 2.79, 15.919], [4.284, 2.108, 12.628], [10.36, 4.29, 16.947], [3.27, 5.532, 15.703], [6.726, 1.0, 11.445], [3.369, 2.937, 19.424], [8.91, 4.486, 13.984], [6.537, 4.35, 16.6], [5.98, 1.649, 12.887], [3.547, 5.749, 17.25], [5.043, 6.837, 17.313], [9.839, 0.184, 17.64], [7.046, 2.792, 13.425], [5.961, 0.532, 14.127], [1.877, 4.107, 17.517], [7.183, 0.036, 17.842], [9.194, 0.709, 14.865], [0.897, 7.572, 16.213]]}, "structure_after_r2SCAN": {"cell_angstrom": [10.5, 10.5, 29.0], "elements": "Si O O O O O O O O O Si O Si O O Si Si Si O O O O Si O O O O O Si O O Si O O O Si Si O O O O O O O O Si O Si O O Si Si Si O Si Si Si Si O O Si O O Si O O O Si O O Si O O O Hf Hf Hf O O Hf Hf O O O O Hf O O O Hf O O Hf O O O Hf O O Hf Hf Hf O Hf O O O O Hf O Hf O O O Hf Hf O O O O Hf O Hf O Hf O O O O Hf O O O O O O O Hf O O O O Hf Hf Sc Sc O Sc O O O O V O O O O Sc V V O O O O O O O V", "tags": "101111111000101100001001001001001111110001001000101111111000110011000111211211111111222211121212121221211221222221112122212122121222112111211222111111111111111111111111", "positions_angstrom": [[9.272, 2.559, 10.664], [1.604, 3.578, 8.51], [9.006, 1.728, 9.328], [0.177, 3.28, 10.614], [8.154, 3.717, 10.793], [8.108, 9.76, 9.794], [10.534, 9.675, 12.728], [5.862, 4.877, 10.255], [5.561, 9.394, 10.471], [5.848, 6.997, 8.872], [1.526, 3.075, 6.976], [8.261, 9.441, 5.245], [0.398, 0.345, 11.688], [1.726, 1.472, 6.911], [2.906, 9.453, 13.809], [2.933, 7.853, 13.498], [8.939, 3.014, 5.892], [4.393, 4.19, 6.918], [9.164, 0.213, 7.368], [5.529, 4.785, 5.86], [4.024, 1.072, 10.248], [5.599, 0.946, 6.074], [9.341, 0.075, 5.751], [4.411, 7.347, 13.826], [7.541, 5.536, 7.43], [2.897, 3.779, 6.313], [8.779, 4.081, 16.309], [0.413, 10.182, 5.489], [8.28, 0.438, 8.689], [2.224, 7.457, 12.126], [4.138, 5.215, 8.151], [7.196, 8.347, 5.878], [1.434, 5.408, 10.552], [7.573, 9.175, 12.338], [0.528, 10.269, 10.144], [3.139, 9.935, 15.358], [1.486, 9.227, 9.343], [7.314, 5.735, 12.254], [1.435, 9.415, 7.729], [3.192, 10.084, 5.841], [8.231, 4.339, 5.188], [4.667, 4.037, 17.149], [5.116, 2.912, 7.614], [6.744, 0.899, 8.404], [8.103, 6.303, 9.757], [7.1, 5.345, 5.87], [7.702, 2.66, 6.915], [7.386, 6.855, 8.374], [2.981, 9.303, 9.96], [7.171, 6.848, 5.19], [1.524, 3.896, 10.079], [4.867, 5.866, 9.432], [3.194, 1.833, 11.415], [9.62, 1.421, 11.823], [4.341, 10.098, 9.67], [7.403, 5.162, 10.759], [7.019, 9.868, 11.014], [1.708, 10.411, 6.472], [7.702, 8.119, 7.407], [9.097, 1.572, 5.1], [8.097, 5.736, 13.685], [8.896, 7.132, 13.758], [4.488, 10.1, 8.07], [6.295, 1.896, 7.212], [1.175, 7.687, 9.689], [1.847, 1.082, 11.952], [5.653, 8.899, 5.895], [4.717, 10.113, 6.461], [10.487, 3.394, 6.402], [2.81, 3.267, 10.808], [2.167, 6.817, 10.647], [3.72, 6.58, 10.278], [4.711, 5.863, 23.652], [7.009, 4.282, 18.288], [5.636, 7.615, 19.141], [6.15, 9.366, 22.126], [0.172, 0.642, 19.272], [8.936, 1.85, 19.395], [1.866, 9.303, 16.2], [7.314, 0.558, 19.554], [3.221, 2.256, 17.292], [2.797, 1.025, 15.501], [4.92, 1.274, 17.256], [10.039, 8.502, 15.652], [2.269, 5.865, 23.601], [0.899, 2.365, 22.12], [9.962, 9.365, 23.652], [5.035, 0.616, 21.834], [5.88, 5.889, 20.05], [8.731, 9.008, 17.24], [3.425, 5.45, 19.003], [10.284, 7.615, 21.838], [8.746, 2.624, 14.706], [5.036, 7.614, 21.839], [6.193, 9.386, 20.02], [10.285, 4.116, 21.836], [2.023, 7.667, 19.335], [2.269, 2.366, 23.594], [7.614, 7.694, 18.39], [8.815, 4.114, 23.229], [6.152, 2.365, 22.13], [9.153, 7.54, 19.811], [9.962, 5.864, 23.652], [1.783, 4.12, 19.392], [8.921, 9.707, 19.593], [5.035, 4.114, 21.838], [2.311, 0.613, 21.638], [1.046, 5.987, 20.024], [0.9, 5.866, 22.126], [2.269, 9.369, 23.599], [3.563, 4.113, 23.226], [7.52, 2.368, 23.608], [7.563, 4.11, 21.645], [4.641, 9.455, 15.802], [8.324, 3.82, 19.645], [8.927, 9.113, 13.803], [7.563, 0.62, 21.645], [0.896, 2.404, 20.074], [7.562, 7.615, 21.644], [4.71, 9.364, 23.65], [3.563, 0.613, 23.224], [2.223, 6.975, 17.314], [6.149, 5.864, 22.128], [6.929, 5.787, 14.916], [3.564, 7.613, 23.227], [7.52, 9.368, 23.599], [1.782, 7.276, 14.602], [2.313, 4.116, 21.64], [3.814, 8.312, 19.115], [8.814, 7.614, 23.228], [9.963, 2.364, 23.649], [10.284, 0.614, 21.834], [10.309, 7.79, 18.154], [1.028, 9.33, 19.976], [4.71, 2.362, 23.652], [6.416, 2.444, 20.006], [10.219, 4.091, 18.424], [6.178, 0.434, 16.052], [7.52, 5.866, 23.601], [0.238, 5.834, 16.136], [8.854, 5.678, 20.03], [2.312, 7.614, 21.644], [0.9, 9.365, 22.124], [8.815, 0.614, 23.228], [0.648, 0.658, 16.008], [5.087, 4.077, 19.299], [7.048, 2.326, 15.809], [5.747, 7.575, 15.235], [7.373, 8.963, 15.497], [1.573, 1.217, 17.83], [0.19, 2.712, 15.678], [4.287, 2.118, 12.595], [10.468, 4.193, 16.717], [3.394, 5.449, 15.479], [6.772, 0.967, 11.364], [3.444, 2.857, 19.2], [9.011, 4.398, 13.771], [6.624, 4.259, 16.385], [5.987, 1.65, 12.766], [3.644, 5.661, 17.032], [5.118, 6.768, 17.1], [9.936, 0.099, 17.435], [7.033, 2.803, 13.31], [5.996, 0.485, 13.955], [1.945, 4.023, 17.272], [7.281, -0.048, 17.622], [9.252, 0.621, 14.729], [0.958, 7.49, 16.061]]}, "run_times": ["melt and quench of 2 cells with the learned potential PET-MAD, 64 runs (168 atoms): 1,994 to 5,073 s each on 4 vCPUs (AMD EPYC, Intel Xeon).", "r²SCAN relaxation, 128 runs (168 atoms): 128 to 999 s each on 16 vCPUs (AMD EPYC, Intel Xeon).", "HSE06 single point, 4 runs (168 atoms): 721 to 1,553 s each on 16 vCPUs (AMD EPYC, Intel Xeon)."]}